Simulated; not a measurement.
{"film": "amorphous In–Ga–Zn oxide (In:Ga:Zn = 2:1:3)", "defect": "one H in an oxygen vacancy", "method": "Plane-wave PAW DFT in VASP 6.6.1, with the potentials In_d, Ga_d_GW, Zn, O and H, at 450 eV, in a periodic amorphous cell of about 72 metal atoms, made self-consistent at the one k-point (¼, ¼, ¼). Each run begins with a rough one in PBEsol, which in a charged cell gives a BRMIX warning, as it starts from neutral atoms. Every run is a single point at a structure that r²SCAN relaxed in our DFT code, in a cell that a learned potential had quenched. A defect's structure is a minimum from a search about one site. It needn't be the lowest there, nor its charge the stable one. The cell has one defect for about 100 O, and a uniform background cancels any charge. Its O are matched to the perfect film's by the least movement, which also names any vacant site, and a distance from the defect is from the nearest of that site and its H. r²SCAN and LAK are meta-GGAs, and HSE06 is a screened hybrid. A shift is a core electron's binding energy, as XPS sees it, less its element's mean in the perfect cell. An initial-state shift has no hole, and is that of the depth of r²SCAN's 1s level, for the metals too. A shift with the hole comes from the cost in total energy of taking an electron from one atom's O 1s, In 3d, Ga 2p or Zn 2p shell and out of the cell, while the valence electrons relax, without spin, and the atoms and the other core electrons are held. That cost less the 1s level's depth is set against its mean over eight O, or two atoms of that metal, drawn at random from the perfect cell, and the difference is added to the initial-state shift. A defect's cell is aligned with the perfect one on the levels of the half of the atoms that lie furthest from the defect. The atoms described are any hydroxyl's O, the nearest metal to any H on metal and, where electrons are trapped, the nearby metal or pair of metals whose spheres gain most s electrons in r²SCAN. Beside an H, those must also match the metals that hold the electrons in our DFT code. If that leaves no O or no metal, the most changed one is added, which is that within 4 Å whose 1s level the defect moves most, up or down. In, Ga and Zn count as bonded to O within 2.65, 2.35 and 2.5 Å, and to H within 2.45, 2.2 and 2.25, and H to O within 1.3.", "film's_making": "The film is modelled by 7 cubic, periodic and stoichiometric cells of 162 atoms, with no surface and no hydrogen of their own. A learned potential cooled each from a melt, at 10 K/ps from 1,900 to 700 K, at no pressure. 3 more of this film's cells were dropped for beginning to crystallise. r²SCAN relaxed the cells to zero pressure, though a cube keeps a shear stress of about 1 GPa, and aged them: it put a vacancy (neutral, and +2) or a proton at each O, or a hydride beside each metal atom, relaxed, undid that and relaxed again, and kept any form that was over 0.04 eV lower with no O–O or metal–metal bond. A wider search can still find lower ones. A sputtered or ALD film isn't made so, and its structure may differ.", "known_errors": "An initial-state shift can have the wrong sign beside a defect: in our first 450 or so defects, r²SCAN's hole added 0.4 to 1.0 eV at a hydroxyl, and took 0.3 to 1.0 eV from a metal with trapped electrons, 0.2 ± 0.1 from a hydride's metal and 0.1 ± 0.2 from an O beside a vacancy. Beside a charged defect that was alone, with no free carriers, the shifts would be roughly 0.2 eV higher for each positive charge and lower for each negative one, which can be 100% of them, and that isn't added. The few drawn atoms leave the zero of the shifts with a hole unsure by about 0.04 eV, or 8% of a shift of 0.5 eV. In five defects' cells, a cutoff of 600 eV or four k-points moved r²SCAN's shifts by at most 0.01 eV, or 2% of their mean size. Between gases, such shifts were within about 5% of those of PySCF with all electrons, though each metal had only two or three gases. No larger cell was tried, and no second code has repeated a film.", "lab_check": "Against hydroxyls' measured O 1s shifts in eight crystalline hydroxides and oxyhydroxides, r²SCAN's were 14% (0.16 eV) off on average, mostly too small, which passes our bar of 25%. LAK's and HSE06's were 12% off. In amorphous InGaZnO₄, ZnGa₂O₄ and ZnAl₂O₄, seven separations of O 1s from a metal's line, less the same in that metal's own oxide, were 92% (0.23 eV) off in r²SCAN, which misses that bar, though the sources themselves scatter by 0.1 to 0.3 eV. The shifts of metal–metal bonds in GaSe and InSe had the right sign and were 33% too small, but are too few for a test. No shift at a vacancy or a hydride was checked.", "series": "XPS shifts: single H atoms in oxygen vacancies in amorphous In–Ga–Zn oxide (In:Ga:Zn = 2:1:3)", "cell": {"name": "cell 6, site 119", "atoms_with_no_defect": "In24 Ga12 Zn36 O90", "side_Å": 12.56, "film's_density_g/cm³": 6.06}, "charge": "+1", "hydrogen_is": "H on metal", "metals_about_the_vacant_site_in_the_perfect_film": "In3Zn", "atoms_within_4_Å_of_the_defect_or_described_below,_by_their_numbers_in_this_cell,_xyz_in_Å": "the vacant site: -0.06 0.36 -0.08; H 161: 0.00 0.00 0.00; In 10: 0.18 -1.20 -1.31; In 20: -1.15 -0.36 1.98; O 92: 0.18 1.34 2.02; Zn 40: 1.80 1.28 0.99; In 11: -0.23 2.30 -1.71; O 79: 0.84 0.57 -2.47; O 80: 0.23 -1.99 1.71; O 122: -2.08 -1.28 -1.15; Zn 66: -2.78 0.49 -0.66; O 141: 1.47 2.79 -0.40; O 139: -2.59 0.99 1.22; O 93: 3.07 -0.19 0.71; O 136: 1.99 -2.37 -0.70; O 140: -2.09 1.56 -2.22; Zn 63: -1.55 2.60 1.79; O 119: -1.33 3.54 0.07; In 17: 2.31 -2.06 1.52; Zn 50: -2.48 -2.68 0.23; O 100: -2.52 -2.00 2.00; Zn 52: 3.53 -1.13 -1.01; O 152: 0.14 -2.44 -2.98", "atoms": [{"line": "O 1s of atom 92", "is": "the most changed O within 4 Å", "neighbours_(and_how_many_O_each_metal_has)": "Zn at 1.92 Å (4 O), Zn at 2.00 Å (4 O), Zn at 2.16 Å (4 O), In at 2.16 Å (5 O)", "from_the_defect_Å": 2.33, "in_the_perfect_film": "Zn at 1.94 Å (4 O), Zn at 1.94 Å (5 O), Zn at 2.10 Å (4 O), In at 2.19 Å (6 O)", "moved_from_there_Å": 0.26, "initial-state_shift_in_r²SCAN_eV": -0.2, "of_which_the_change_from_the_perfect_film_eV": 0.55, "shift_with_the_hole_eV": {"r²SCAN": -0.33, "LAK": -0.36, "HSE06": -0.36}}, {"line": "In 3d of atom 10", "is": "the nearest metal to an H on metal", "neighbours": "O at 2.08, 2.21, 2.24 and 2.27 Å; H at 1.79 Å; nearest metal In at 3.31 Å", "from_the_defect_Å": 1.79, "in_the_perfect_film": "O at 2.05, 2.08, 2.21, 2.23 and 2.26 Å; nearest metal Zn at 3.29 Å", "moved_from_there_Å": 0.09, "initial-state_shift_in_r²SCAN_eV": 0.56, "of_which_the_change_from_the_perfect_film_eV": 0.32, "shift_with_the_hole_eV": {"r²SCAN": 0.38, "LAK": 0.39, "HSE06": 0.37}}], "other_atoms_within_4_Å": {"columns": "the atom (and its neighbours), its distance from the defect in Å, its initial-state shift in r²SCAN, and the change in that from the perfect film, in eV", "rows": ["In 20 (5 O and 1 H, was 6 O) 2.31 -0.18 0.23", "Zn 40 (4 O, was 5 O) 2.34 0.25 0.46", "In 11 (5 O, was 6 O) 2.55 0.70 0.42", "O 79 (In2Zn2) 2.57 0.29 0.28", "O 80 (In2Ga) 2.63 0.08 0.03", "O 122 (InGaZn2) 2.70 0.51 0.07", "Zn 66 (4 O) 2.78 -0.15 0.04", "O 141 (InGaZn2) 2.89 0.99 0.27", "O 139 (InZn3) 2.91 -0.26 0.25", "O 93 (In2Zn2) 3.16 0.24 -0.05", "O 136 (In3Zn) 3.17 0.26 -0.03", "O 140 (InGaZn2) 3.19 -0.12 0.14", "Zn 63 (4 O) 3.28 0.11 0.24", "O 119 (InZn3) 3.43 0.46 0.23", "In 17 (6 O) 3.45 0.08 -0.03", "Zn 50 (4 O) 3.66 -0.08 0.01", "O 100 (In2Zn2) 3.79 -0.25 0.07", "Zn 52 (4 O) 3.84 0.45 -0.14", "O 152 (In4) 3.85 0.07 0.01"]}, "initial-state_shifts_in_r²SCAN_of_the_cell's_89_O": {"mean_change_from_the_perfect_film_of_the_12_within_4_Å_eV": 0.15, "greatest_eV": {"here": 0.99, "at_the_same_sites_in_the_perfect_film": 0.96}, "number_over_+0.8_eV": {"here": 2, "at_the_same_sites_in_the_perfect_film": 1}}, "rough_addition_to_the_shifts_beside_the_defect_if_it_were_alone,_with_no_background_or_free_carriers,_as_a_point_charge_in_the_film's_calculated_static_permittivity_eV": 0.18, "mean_seconds_for_one_hole_on_16_vCPUs,_with_the_last_two_starting_from_r²SCAN's_orbitals": {"the start in PBEsol": 278, "r²SCAN": 488, "LAK": 578, "HSE06": 3022}, "run_times": ["r²SCAN ground state, with core levels and field gradients, in VASP, 2 runs (162 atoms): 505 to 612 s each on 16 vCPUs (Intel Xeon).", "single points with a core hole in r²SCAN, then LAK, then HSE06, in VASP, 2 runs (162 atoms): 3,701 to 5,033 s each on 16 vCPUs (AMD EPYC).", "LAK ground state, with core levels and field gradients, in VASP (162 atoms): 589 s on 16 vCPUs (Intel Xeon).", "HSE06 ground state, with core levels and field gradients, in VASP (162 atoms): 3,554 s on 16 vCPUs (Intel Xeon)."]}